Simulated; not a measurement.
{"formula": "K3GeO3(NH2)", "space_group": "P-1", "property": "surface energy and band edges", "of": {"face": "(0 0 1)", "termination": "K, with K at 0.71 Å and O at 1.25 Å beneath it as cut"}, "method": {"name": "r²SCAN on a slab, with HSE06 for the band edges that are marked so", "program": "dft", "known_error": "In our tests on ten faces, ionisation energies were on average 0.4 eV off in HSE06 and 0.8 in r²SCAN, and up to 1.1 and 1.7 too low (MgO), and seven faces' affinities 0.3 and 0.4 eV off on average, and up to 0.9 and 1.2; the surface energy is untested."}, "notes": ["The cut breaks 18.9 K–O (2.62 to 3.02 Å) bonds per nm², for the two new faces together.", "The slab is bare and stoichiometric. A learned potential (PET-OMat) chose its cut and starting positions, from which r²SCAN relaxed it, with its middle held. A reconstruction may have been missed.", "The remaining notes are on the crystal's structure and ground state.", "The gap in r²SCAN is typically 20 to 30% too narrow, by our tests."], "structure": {"cell": {"a": 6.36, "b": 6.663, "c": 7.18, "alpha": 96.88, "beta": 102.04, "gamma": 91.74}, "sites": [["K", "2i", 0.1522, 0.1969, 0.4831], ["K", "2i", 0.2176, 0.5216, 0.8702], ["K", "2i", 0.2638, 0.0889, 0.0285], ["Ge", "2i", 0.2904, 0.7039, 0.3076], ["O", "2i", 0.0676, 0.8477, 0.2386], ["O", "2i", 0.2237, 0.4442, 0.2418], ["O", "2i", 0.4951, 0.2192, 0.7925], ["N", "2i", 0.356, 0.7486, 0.5821], ["H", "2i", 0.4019, 0.8976, 0.6318], ["H", "2i", 0.4866, 0.6686, 0.6344]], "relaxed_in": "r²SCAN", "starting_structure": "a calculated one from the Materials Project", "slab": {"atoms": 60, "thickness_A": 20.9, "surface_cell": {"a": 6.36, "b": 6.66, "gamma": 91.7}}}, "values": {"surface_energy_J_per_m2": 0.41, "ionisation_energy_eV": 3.13, "electron_affinity_eV": -0.84, "ionisation_energy_hse06_eV": 3.87, "electron_affinity_hse06_eV": -1.13, "tensile_surface_stress_averaged_over_directions_N_per_m": 0.4, "outer_atoms_move_out_from_slab_middle_A": {"K": -0.25}}, "ground_state": {"method": "r²SCAN", "program": "dft", "energy_above_hull_meV_per_atom": 0, "magnetic_order": "none"}, "notes_on_the_results": {"notes": ["The slab's lowest empty level lies 1.1 eV below the crystal's conduction band. It isn't counted as a state of the face, since it is bound by under 0.7 eV, if at all, and so probably spreads into the vacuum."]}, "run_times": {"this_property": ["The learned potential PET-OMat, first guess at the structure, which DFT may not use (20 atoms): 11 s on 4 vCPUs (AMD EPYC).", "The learned potential PET-OMat, screening and relaxations of candidate slabs, 3 runs (at most 128 atoms): from 2.2 min (1 face) to 14 min (18 faces) on 16 vCPUs, summing to 19 min.", "r²SCAN relaxation in a fixed cell, 6 runs (cell with vacuum): from 23 s (60 atoms, 9 k-points, 4 steps) to 43 s (60 atoms, 9 k-points, 6 steps) on 16 vCPUs, summing to 3.2 min.", "r²SCAN single point, 8 runs: from 8 s (20 atoms, 4×4×4 k-mesh) to 44 s (100 atoms, 8 k-points, cell with vacuum) on 16 vCPUs, summing to 2.6 min.", "r²SCAN single point, 4 runs: from 15 s (20 atoms, 48 k-points) to 23 s (40 atoms, 4 k-points, cell with vacuum) on 4 vCPUs (AMD EPYC), summing to 77 s.", "r²SCAN single point with band energies, 3 runs (cell with vacuum): from 26 s (60 atoms, 12 k-points, bands at 20 k-points) to 82 s (100 atoms, 8 k-points, bands at 17 k-points) on 16 vCPUs, summing to 2.6 min.", "r²SCAN single point with band energies, 2 runs (20 atoms, bands at 1 k-point): 8 s (18 k-points) and 10 s (24 k-points) on 4 vCPUs (AMD EPYC).", "HSE06 single point with band energies (20 atoms, 18 k-points, bands at 1 k-point): 11 s on 16 vCPUs (AMD EPYC).", "HSE06 single point, 3 runs (4 k-points, cell with vacuum): from 22 s to 86 s (both of those: 40 atoms) on 16 vCPUs (AMD EPYC), summing to 2.8 min.", "Together these used 8.2 vCPU-hours.", "These runs were for 3 cuts of its faces together."]}}